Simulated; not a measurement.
{"step": "MoOBr* → MoBr* + O*", "covered_by": "Si*, 24 in the cell, or 17.7 a nm²", "face": "Mo₃Si(110)", "about": "Part of a network of reactions for the thermal atomic layer deposition of Mo3Si on itself. The slab was cut from the crystal at rev-vdW-DF2's lattice (a = 4.891 Å), and is 6.7 Å thick, with its lowest 44% of atoms held and Si outermost. In rev-vdW-DF2 it had the lowest surface energy of 15 endings of 5 low-index faces that aren't polar, each in its smallest cell, at chemical potentials midway between those of the film's equilibria with its two neighbouring solids. In rev-vdW-DF2's tests of this slab with Cl, CO and an adatom, a finer k-mesh than the energies' moved an energy of adsorption by up to 0.008 eV (0.5%), a wider cell (where the site was the same) by 0.005 eV (0.3%), and more held layers by 0.05 eV (3.1%), where the percentages are of those energies' mean size.", "method": "Plane-wave PAW DFT in our DFT code. rev-vdW-DF2 made the structures and vibrations, from starts that learned potentials proposed, and r²SCAN+rVV10, optB88-vdW and RPBE are single points on those structures. optB88-vdW is close kin to rev-vdW-DF2, so their agreement shows little. RPBE has no dispersion, so it binds large fragments too weakly, to the slab and to each other. A star marks what is adsorbed. Energies are electronic, with no zero-point energy unless they say so. PET-MAD ran with D3 dispersion. The slab is Mo48Si24, with its lowest 32 atoms held, in a cell of 1.35 nm² by 25 Å, with a dipole correction. Its k-mesh is 2×2 shifted for structures and 3×3 shifted for energies, which are extrapolated from a Gaussian smearing of 0.2 eV. Each energy had a search for lower electronic states. rev-vdW-DF2's also tested for a magnet, and the other methods have spin only where it found one. In a bond or a structure the slab's atoms are marked (s) and the layer's (l), and z is from the slab's highest atom under the layer alone. Atoms count as bonded within 1.22 times the sum of their covalent radii plus 0.1 Å, and hollows of different stacking aren't told apart. Wavenumbers are with the slab held still, so by the reduced mass the stretch of a bond to one of its atoms is too low, by up to about half where that atom is much the lighter. The layer is held still too, so the stretch of a heavy atom's bond to one of its light atoms can be several times too low. The layer serves as the surface. Its atoms stay near their places in the lowest arrangement found in which all touch the slab, and none of the slab's moves by over about 1.8 Å. Each energy is taken against that layer alone. Whatever the equation names is added to the whole layer. Whether such a layer would form, or last at a process's temperature, isn't tested here. Each reactant and product is at its lowest found, in a cell of its own with the whole layer.", "the_layer_alone_in_rev-vdW-DF2": {"copies_by_their_bonds": {"Si to 1 Si": 7, "Si to 3 Mo and 2 Si": 5, "Si to 2 Mo and 2 Si": 4, "Si to 1 Mo": 3, "Si to 2 Mo and 1 Si": 2, "Si to 3 Mo and 1 Si": 2, "Si to 3 Mo and 3 Si": 1}, "contacts_of_bonding_length_between_copies": {"Si–Si": 40}}, "search": "The learned potential PET-MAD began 18 scans and 40 guesses with the bonds half made, and refined the lowest. DFT tried 2 of its lowest paths, and a lower one may exist. Moves between sites are taken to be faster than the step.", "known_errors": ["Against 15 barriers of small molecules on Ru, Rh, Ir and NiAl, derived from measurements (three are those of functionals that match molecular beams, one of them RPBE), the mean absolute error was 0.41 eV (46% of the mean size) in rev-vdW-DF2, 0.50 (55%) in r²SCAN+rVV10, 0.35 (39%) in optB88-vdW and 0.16 (18%) in RPBE. On average rev-vdW-DF2 put the 7 from the gas 0.56 eV (77%) too low, the 5 splittings on the surface 0.29 eV (31%) too low and the 3 recombinations 0.28 eV (22%) too high. In rev-vdW-DF2, 29 differences between them of over 0.2 eV (0.87 on average) were 58% off, and 86% had the right sign. So rev-vdW-DF2 missed our pass mark (0.2 eV and 25%, with differences under 50% off and 85% right in sign). RPBE met it. Trends between faces are barely tested. No measured case had a halogen, a precursor or a large ligand, or was on Mo or a silicide.", "In all 26 whole reactions that were checked against tabulated enthalpies (of metal halides, carbonyls and RuO₄), all four methods put the way from the gaseous precursor to the film too far uphill, by a mean 1.6 to 1.9 eV a molecule (47% to 57% of the mean size). Their spread doesn't show this error, and how it's shared among the steps is unknown.", "That check is of clean faces. Among spectators only two values were checked, water's binding among O on Ru and CO's barrier to burning among O on Rh (with 0.44 of a layer, against the measured 0.5), and the mean absolute error was 0.18 eV (20% of the mean size) in rev-vdW-DF2, 0.33 (37%) in r²SCAN+rVV10, 0.18 (21%) in optB88-vdW and 0.27 (30%) in RPBE. These are too few for a pass.", "A lower arrangement may exist. A fragment that is no step's reactant has seldom had such a start.", "Of 161 random states and tops on covered faces, a search twice as long from another seed found one lower by over 0.1 eV for 29 (18%), by 1.12 eV at most, and only a higher one for 25. It found one for 1 of the 2 that had none.", "In 14 random cases with no spin in the narrower cells, VASP's r²SCAN+rVV10 gave the saddles' heights over their two ends within 0.008 eV of this program's on average (1.0% of their mean size), and 0.04 eV at worst."], "outcome": "The top is a saddle that was converged on DFT's forces, with a negative curvature along its mode. DFT relaxations from its two sides gave the structures before and after it. Those could stop at 0.05 eV/Å, so either may be a shelf and no true minimum.", "top_above_the_reactants_eV": {"covered": {"rev-vdW-DF2": 0.51, "r²SCAN+rVV10": 0.71, "optB88-vdW": 0.51, "RPBE": 0.66, "range": "0.20 eV, 33% of their mean size (0.20 eV without RPBE)"}, "clean": {"rev-vdW-DF2": 0.88, "r²SCAN+rVV10": 0.99, "optB88-vdW": 0.86, "RPBE": 0.89}}, "top_above_the_products_eV": {"covered": {"rev-vdW-DF2": 1.43, "r²SCAN+rVV10": 1.55, "optB88-vdW": 1.41, "RPBE": 1.41, "range": "0.14 eV, 10% of their mean size (0.14 eV without RPBE)"}, "clean": {"rev-vdW-DF2": 0.57, "r²SCAN+rVV10": 0.58, "optB88-vdW": 0.55, "RPBE": 0.6}}, "reaction_energy_eV": {"covered": {"rev-vdW-DF2": -0.92, "r²SCAN+rVV10": -0.85, "optB88-vdW": -0.9, "RPBE": -0.75, "range": "0.17 eV, 20% of their mean size (0.07 eV without RPBE)", "signs": "agree"}, "clean": {"rev-vdW-DF2": 0.31, "r²SCAN+rVV10": 0.42, "optB88-vdW": 0.31, "RPBE": 0.29}}, "rise_of_the_top_from_the_clean_face_eV": {"rev-vdW-DF2": -0.36, "r²SCAN+rVV10": -0.53, "optB88-vdW": -0.34, "RPBE": -0.4, "range": "0.19 eV, 47% of their mean size (0.19 eV without RPBE)", "signs": "agree"}, "rates": {"about": "By transition-state theory, at kT/h over the highest in free energy of the top and the two sides, with no tunnelling, diffusion or count of equivalent paths. Where two fragments meet, a constant is per site, and is to be multiplied by both coverages. The adsorbate's atoms vibrate harmonically on a rigid slab, with imaginary modes and those under 50 cm⁻¹ raised to that, which understates the entropy of what is loosely bound. They leave out the layer's own vibrations and the entropy of its arrangements.", "°C": [200, 300, 400], "forward": {"rev-vdW-DF2_zero_point_change_to_the_top_eV": -0.02, "rev-vdW-DF2_prefactor_over_the_top_at_300_°C_per_s": "2.0e+12", "log10_rate_constant_per_s": {"rev-vdW-DF2": [7.0, 7.9, 8.6], "r²SCAN+rVV10": [4.9, 6.2, 7.2], "optB88-vdW": [7.0, 7.9, 8.6], "RPBE": [5.4, 6.7, 7.5], "range": [2.1, 1.7, 1.4], "range_without_RPBE": [2.1, 1.7, 1.4]}}, "backward": {"rev-vdW-DF2_zero_point_change_to_the_top_eV": -0.02, "rev-vdW-DF2_prefactor_over_the_top_at_300_°C_per_s": "3.5e+12", "log10_rate_constant_per_s": {"rev-vdW-DF2": [-2.5, 0.1, 2.0], "r²SCAN+rVV10": [-3.8, -0.9, 1.1], "optB88-vdW": [-2.3, 0.3, 2.2], "RPBE": [-2.3, 0.3, 2.2], "range": [1.5, 1.2, 1.1], "range_without_RPBE": [1.5, 1.2, 1.1]}}}, "in_rev-vdW-DF2": {"apart": {"MoOBr*": "Mo to 5 Si; O to 1 Si", "MoBr*": "Mo to 1 Mo and 6 Si", "O*": "O to 2 Si"}, "along_the_path": {"before": {"eV_against_the_top_on_the_structures_mesh": -0.26, "parting_Mo1–O3_Å": 2.18, "bonded": "Mo to 6 Si; O to 1 Si"}, "top": {"eV_against_the_top_on_the_structures_mesh": 0.0, "parting_Mo1–O3_Å": 2.37, "bonded": "Mo to 5 Si; O to 2 Si"}, "after": {"eV_against_the_top_on_the_structures_mesh": -0.53, "parting_Mo1–O3_Å": 3.45, "bonded": "Mo to 5 Si; O to 2 Si"}}, "at_the_top": {"bonds_to_the_slab_Å": {"Mo1–Si(l)": [2.41, 2.43, 2.5, 2.53, 2.58], "O3–Si(l)": [1.64, 2.26]}, "own_bonds_Å": {"Mo1–Br2": 2.45, "Mo1–O3": 2.37}, "bader_charge_e": -1.25, "bader_charges_e": {"Mo1": 0.6, "Br2": -0.43, "O3": -1.42}, "work_function_eV": {"the_layer_alone": 4.65, "with_it": 5.09}, "wavenumbers_cm-1": "33 43 94 122 192 219 261 281 650", "structure_Å": "Mo1 0.00 0.00 2.87; Br2 0.33 0.57 5.23; O3 -0.87 -2.07 3.61; Si(l) 1.18 -2.19 2.68; Si(l) -0.02 2.01 1.51; Si(l) -2.31 0.93 2.41; Si(l) -0.86 -1.28 0.80; Si(l) 2.01 0.26 1.57; Si(l) -2.00 -2.59 2.54"}}, "doubts": ["Some of these results are doubtful; see the notes after them."], "notes_on_the_results": {"doubts": ["MoOBr* moves an atom of the slab or the layer by 1.38 Å, so it doesn't simply lie on the face as that was cut.", "MoBr* moves distant atoms of the slab or the layer by up to 0.58 Å, so its energy may include a change of the face itself.", "In rev-vdW-DF2 1 of 5 starts of MoBr* didn't stay as they were. The lowest of those moved an atom of the surface by 1.7 Å, 0.11 eV below the given state, which may be short-lived.", "On a rigid slab the saddle has no imaginary mode, so its lowest one is left out of the rates."]}, "run_times": ["a search for a fragment's layers with the learned potential PET-MAD (104 atoms): 2,033 s on 16 vCPUs (AMD EPYC).", "anneals by molecular dynamics, and relaxations with a learned potential, and not DFT (96 atoms): 96 s on one shared H100.", "relaxations with a learned potential, and not DFT (96 atoms): 3 s on one shared H100.", "rev-vdW-DF2 relaxation of a slab in our DFT code, 5 runs (96 atoms): 64 to 278 s each on 16 vCPUs (AMD EPYC).", "rev-vdW-DF2 single point on a slab in our DFT code, with a search for lower electronic states, 4 runs (96 to 99 atoms): 51 to 1,234 s each on 16 vCPUs (AMD EPYC, Intel Xeon).", "a search for a fragment's poses with the learned potential PET-MAD (99 atoms): 631 s on 16 vCPUs (Intel Xeon).", "a search for a step's saddles with the learned potential PET-MAD (99 atoms): 905 s on 16 vCPUs (AMD EPYC).", "rev-vdW-DF2 search for a saddle and its ends in our DFT code, with the learned potential PET-MAD choosing the steps, 3 runs (99 atoms): 202 to 841 s each on 16 vCPUs (AMD EPYC, Intel Xeon).", "r²SCAN+rVV10 single point on a slab in our DFT code, with a search for lower electronic states, 2 runs (96 to 99 atoms): 280 to 394 s each on 16 vCPUs (AMD EPYC, Intel Xeon).", "optB88-vdW single point on a slab in our DFT code, with a search for lower electronic states, 2 runs (96 to 99 atoms): 80 to 88 s each on 16 vCPUs (AMD EPYC, Intel Xeon).", "RPBE single point on a slab in our DFT code, with a search for lower electronic states, 2 runs (96 to 99 atoms): 63 to 115 s each on 16 vCPUs (Intel Xeon).", "rev-vdW-DF2 force constants of an adsorbate by finite differences in our DFT code (99 atoms): 269 s on 16 vCPUs (AMD EPYC)."]}